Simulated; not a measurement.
{"formula": "BiScV2O8", "space_group": "P-3m1", "property": "Seebeck coefficient against doping and temperature", "of": {"carriers": "electrons"}, "method": {"name": "Boltzmann equation at a constant relaxation time, on HSE06's bands with spin–orbit coupling, as our own script fitted them to its levels and r²SCAN's", "program": "The DFT code and BoltzTraP2 26.3.1", "known_error": "In our only tests with gaps over 1 eV in r²SCAN, on three oxides and TiCoSb, whose gaps reach 2.2 eV, it fell short of all 14 measured coefficients, typically by a third."}, "notes": ["BoltzTraP2 interpolated the bands from 135 k-points that symmetry leaves distinct, and misses further points near the edges by about 1 meV.", "Each mass is that of one parabolic band with as many electrons and the same conductivity or Seebeck coefficient.", "While one sign of carrier conducts, the coefficient depends on how the relaxation time changes with energy, and not on its length. The second set of values has scattering in proportion to the density of states, which in doped crystals missed measurements by more, nearly always falling short, and sometimes had the wrong sign.", "The highest power factor is sought among the dopings of 10¹⁷ to 10²¹ per cm³ that give the coefficient the carriers' own sign, and leave the Fermi level within 0.5 eV of the gap.", "Doping only moves the Fermi level in the static crystal's bands, which is crude at 10²¹ per cm³. Phonon drag and polarons are left out, and whether the crystal can be so doped or so heated isn't calculated.", "The remaining notes are on the crystal's structure and ground state.", "With spin–orbit coupling a gap in r²SCAN is usually too narrow, so it needn't be nearer the real one than the gap without."], "caution": "Some of these results are doubtful; see the notes after them.", "structure": {"cell": {"a": 5.624, "c": 6.443}, "sites": [["Bi", "1a", 0, 0, 0], ["Sc", "1b", 0, 0, 0.5], ["V", "2d", "1/3", "2/3", 0.2072], ["O", "2d", "1/3", "2/3", 0.9558], ["O", "6i", 0.1615, 0.8385, 0.2845]], "relaxed_in": "r²SCAN", "starting_structure": "a calculated one from the Alexandria database"}, "values": {"net_doping_per_cm3": [1e+18, 1e+19, 1e+20, 1e+21], "seebeck_coefficient_microvolt_per_K": {"300 K": [-633, -435, -239, -64], "600 K": [-698, -499, -302, -109], "900 K": [-731, -532, -334, -137]}, "seebeck_coefficient_with_scattering_by_density_of_states_microvolt_per_K": {"300 K": [-598, -401, -214, -54], "600 K": [-675, -477, -280, -89], "900 K": [-707, -509, -311, -112]}, "seebeck_coefficient_by_axis_microvolt_per_K": {"a": {"300 K": [-634, -436, -240, -64], "600 K": [-698, -500, -302, -109], "900 K": [-729, -531, -333, -134]}, "c": {"300 K": [-527, -328, -126, -1], "600 K": [-673, -476, -294, -337], "900 K": [-906, -709, -521, -372]}}, "conductivity_over_relaxation_time_1e18_per_ohm_m_s": {"300 K": [0.013, 0.13, 1.3, 11], "600 K": [0.011, 0.11, 1.1, 10], "900 K": [0.01, 0.1, 1.0, 8.9]}, "conductivity_over_relaxation_time_by_axis_1e18_per_ohm_m_s": {"a": {"300 K": [0.019, 0.19, 1.9, 17], "600 K": [0.017, 0.17, 1.7, 15], "900 K": [0.015, 0.15, 1.5, 13]}, "c": {"300 K": [0.00036, 0.0035, 0.027, 0.03], "600 K": [0.00015, 0.0015, 0.014, 0.093], "900 K": [0.0002, 0.002, 0.02, 0.26]}}, "fermi_level_above_the_conduction_band_bottom_eV": {"300 K": [-0.13, -0.07, 0.0, 0.11], "600 K": [-0.31, -0.19, -0.06, 0.1], "900 K": [-0.51, -0.33, -0.14, 0.08]}, "conductivity_mass_in_electron_masses": {"300 K": [2.2, 2.2, 2.2, 2.5], "600 K": [2.5, 2.5, 2.5, 2.8], "900 K": [2.8, 2.8, 2.8, 3.2]}, "seebeck_mass_in_electron_masses": {"300 K": [2.9, 2.9, 2.9, 2.2], "600 K": [2.4, 2.4, 2.4, 2.0], "900 K": [2.1, 2.1, 2.1, 1.8]}, "highest_power_factor_over_relaxation_time_1e10_W_per_m_K2_s": {"300 K": 8.3, "600 K": 15, "900 K": 18}, "doping_at_that_power_factor_per_cm3": {"300 K": 2e+20, "600 K": 4e+20, "900 K": 6e+20}, "seebeck_coefficient_at_that_power_factor_microvolt_per_K": {"300 K": -167, "600 K": -175, "900 K": -186}, "gap_of_these_bands_eV": 3.37}, "ground_state": {"method": "r²SCAN", "program": "dft", "energy_above_hull_meV_per_atom": 84, "magnetic_order": "none"}, "notes_on_the_results": {"notes": ["The bands are r²SCAN's, corrected by a fit to HSE06's own levels at 51 k-points. Near the edges the fit misses a point that is left out of it by about 3 meV, on average.", "The bands have a gap of 3.37 eV, against a gap of 2.53 eV in r²SCAN with spin–orbit coupling.", "Within 0.3 eV of their bottom, the conduction bands have minima at A (one valley). Valleys with a barrier of under 15 meV between them count as one.", "The values without an axis are for grains of all orientations side by side. It can conduct under 5% as well along c as it does at best, so the coefficient there is of little use.", "The remaining notes are on the crystal's structure and ground state.", "Without spin–orbit coupling, a wide gap in r²SCAN of an oxide of Bi is typically within about 10% of the measured edge of absorption."]}, "run_times": {"this_property": ["r²SCAN+SOC single point with band energies, 4 runs (12 atoms, 4×4×4 k-mesh): from 8 s (bands at 6 k-points) to 26 s (bands at 129 k-points) on 16 vCPUs (Intel Xeon), summing to 52 s.", "Gaussian-process model of a hybrid's correction to the bands, 3 runs: 1 to 2 s each on 4 vCPUs (AMD EPYC), summing to 5 s.", "HSE06+SOC single point with band energies, 2 runs (12 atoms, 18 k-points, light settings): 1.8 min (bands at 20 k-points) and 2.2 min (bands at 25 k-points) on 16 vCPUs (Intel Xeon).", "BoltzTraP2, band interpolation and Boltzmann transport (12 atoms, 11 bands, 135 irreducible k-points): 4 s on 4 vCPUs (AMD EPYC).", "BoltzTraP2, band interpolation and search for valleys (12 atoms, 11 bands, 135 irreducible k-points): 2 s on 4 vCPUs (AMD EPYC).", "Together these used 79 vCPU-minutes."]}}